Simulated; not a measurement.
{"formula": "SrMg3In4", "space_group": "P4/mmm", "property": "optical response and colour of a metal", "method": {"name": "r²SCAN", "program": "dft", "known_error": "In our tests on 21 metals, its reflectance near 633 nm missed the measured one by 4 percentage points in the median, but by 19 to 28 in copper, TiN and AuAl₂, and in an earlier test by 38 in VN."}, "notes": ["The spectrum is that of independent particles, without local fields or spin–orbit coupling. The free electrons' damping isn't calculated, but taken as 0.1 eV. The transitions between bands are smeared by 0.1 eV, and their lifetimes, which would smooth peaks and dips, are left out.", "A reflectance is a flat surface's at normal incidence, and the colour is that of its mirror reflection in daylight. They and ε are means over polarisations. The film is free-standing and has that mean ε, and the sunlight is AM1.5G. The sphere is far smaller than the wavelength, and a value for a range is a mean over photon energy.", "The lowest plasmon is taken as the first energy at which ε₁ rises through zero with an ε₂ under 2, or under 5 if that zero is sharp. The strongest peak of energy loss can lie far higher. Over 8 eV ε₁ often grazes zero, so the plasmon can be many eV wide, and another zero could have counted. Its energy hasn't been tested against measurement."], "values": {"unscreened_plasma_energy_of_free_electrons_eV": 6.65, "least_unscreened_plasma_energy_over_polarisations_eV": 6.13, "polarisation_of_plasmon_and_onset": "across c", "lowest_plasmon_eV": 11.13, "interband_onset_eV": null, "reflectance_percent": {"450 nm": 72, "550 nm": 73, "633 nm": 80, "650 nm": 81}, "permittivity_at_633_nm": {"ε1": -19, "ε2": 13}, "interband_ε2": {"0.5 eV": 111, "0.75 eV": 67, "1 eV": 53, "1.25 eV": 32, "1.5 eV": 21, "2 eV": 12, "3 eV": 8.1, "5 eV": 2.5}, "plasmonic_quality_−ε1/ε2_at_633_nm": 1.5, "colour_CIELAB": {"L*": 89, "a*": 4, "b*": 1, "C*": 4}, "sunlight_absorbed_by_an_opaque_piece_percent": 19, "daylight_through_a_10_nm_film_percent": 26, "width_of_hyperbolic_range_eV": 0.0, "absorption_of_a_small_sphere_in_water_um2_per_um3": {"400 to 700 nm": 13, "700 to 1350 nm": 1.8}, "mean_interband_ε2_from_800_to_2500_nm": 53}, "structure": {"cell": {"a": 5.05, "c": 7.907}, "sites": [["Sr", "1a", 0, 0, 0], ["Mg", "1b", 0, 0, 0.5], ["Mg", "1c", 0.5, 0.5, 0], ["Mg", "1d", 0.5, 0.5, 0.5], ["In", "4i", 0, 0.5, 0.2771]], "relaxed_in": "r²SCAN", "starting_structure": "a calculated one from the Alexandria database"}, "ground_state": {"method": "r²SCAN", "program": "dft", "energy_above_hull_meV_per_atom": 88, "magnetic_order": "none"}, "notes_on_the_results": {"notes": ["The free electrons' plasma energy is 6.65 eV (6.9 across c and 6.1 along c). The plasmon is given for light polarised across c, where the crystal conducts best. With the transitions between bands, the lowest plasmon lies at 11.13 eV, where that polarisation's ε₁ rises through zero and ε₂, with the free electrons' part, is 0.19.", "For light polarised across c, the ε₂ of the transitions between bands is already over 1 at 0.3 eV, the lowest energy that is looked at, so no onset is given. A clear window, in which it stays under 1 just above the plasmon, is looked for only where the plasmon lies under 5 eV.", "The absorption of a small sphere of it in water has no strong, clear peak between 0.5 and 5 eV, but rises to 145 μm² per μm³ by 5 eV. The sphere's plasmon needs ε₁ near −3.5 and a small ε₂.", "The remaining notes are on the crystal's structure and ground state.", "The crystal's relaxation began in space group Pmma with 16 atoms in the primitive cell, and ended within 0.03 Å of the higher symmetry of space group P4/mmm."]}, "run_times": {"this_property": ["r²SCAN single point with independent-particle optics (8 atoms, 294 k-points, 147-point k-mesh for the optics, 110 bands, k·p interpolation between the k-points): 74 s on 4 vCPUs (Intel Xeon)."]}}